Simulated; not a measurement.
{"formula": "Nb2RuIr", "space_group": "P4/mmm", "property": "Mössbauer parameters", "of": {"nucleus": "193Ir"}, "method": {"name": "r²SCAN", "program": "dft", "known_error": "These runs use's own PAW data, which differ from the ground state's."}, "notes": ["Spin–orbit coupling is left out, which can move the gradients at and beside Ir. In our tests it moved some heavy elements' by next to nothing, and Bi's in Bi₂Se₃ by over half."], "values": {"sites": {"Ir": {"isomer_shift_mm_per_s": 1.48, "quadrupole_splitting_mm_per_s": 1.58, "Vzz_1e21_V_per_m2": 10.3, "asymmetry": 0, "Vzz_axis": "along c"}}}, "structure": {"cell": {"a": 4.142, "c": 3.693}, "sites": [["Nb", "2e", 0, 0.5, 0.5], ["Ru", "1a", 0, 0, 0], ["Ir", "1c", 0.5, 0.5, 0]], "relaxed_in": "r²SCAN", "starting_structure": "a calculated one from the Alexandria database"}, "ground_state": {"method": "r²SCAN", "program": "dft", "energy_above_hull_meV_per_atom": 83, "magnetic_order": "none"}, "notes_on_the_results": {"notes": ["The parameters are for atoms at rest. Velocities are for the γ ray of 73 keV. The splitting has the sign of eQVzz, for the ground level's tabulated quadrupole moment Q of +751 mb (Stone, IAEA, INDC(NDS)-0833, 2021).", "By Löwdin's projections in the DFT code, Ir's d orbitals hold 7.90 electrons, and dxy + dx²−y² − (dxz + dyz)/2 − dz² is 0.00, with z along the axis of Vzz. These counts move charge from anions to cations, so they compare only between sites with like neighbours, and to about 0.03 electron. A positive imbalance makes Vzz more positive, but uneven p orbitals, which aren't counted, often outweigh it.", "The isomer shift is against Ir metal, from the density at the nucleus by a straight line that is fitted to the measured shifts of 7 sites. So few sites make the known error itself unsure, and five of them are complex ions, which we calculated in salts of our own choice."]}, "run_times": {"this_property": ["r²SCAN single point with electric field gradients (4 atoms, 15,162 k-points): 2.2 min on 4 vCPUs (Intel Xeon).", "r²SCAN single point with electric field gradients on a coarser k-mesh as a check (4 atoms, 5,880 k-points): 46 s on 4 vCPUs (Intel Xeon).", "r²SCAN single point (4 atoms, 3,380 k-points): 14 s on 4 vCPUs (AMD EPYC).", "Together these used 13 vCPU-minutes."]}}